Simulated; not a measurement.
{"formula": "SrIrGa2", "space_group": "Cmcm", "property": "plasma frequency and Fermi velocity", "method": {"name": "r²SCAN", "program": "The DFT code and BoltzTraP2 26.3.1", "known_error": "In our tests on 28 metals, its plasma frequencies missed the measured ones by 13% in the median and were mostly too high, most of all in the magnets Fe and FeSn, at 1.7 and 2.6 times the measured."}, "notes": ["BoltzTraP2 interpolated the bands from 1446 irreducible k-points. The sums over the Fermi surface are at 300 K, without spin–orbit coupling. The plasma frequency is Drude's, unscreened. All electrons are taken to have one mean free path λ, which isn't calculated. Correlations that make electrons heavier are left out."], "values": {"plasma_frequency_eV": 4.45, "rms_fermi_velocity_1e5_m_per_s": 5.96, "resistivity_times_mean_free_path_1e-16_ohm_m2": 15.9, "lowest_plasma_frequency_eV": 2.47, "highest_plasma_frequency_eV": 5.28, "resistivity_times_mean_free_path_along_best_axis_1e-16_ohm_m2": 12.1, "resistivity_times_mean_free_path_along_worst_axis_1e-16_ohm_m2": 38.1}, "structure": {"cell": {"a": 4.164, "b": 11.314, "c": 7.286}, "sites": [["Sr", "4c", 0, 0.0551, 0.25], ["Ir", "4c", 0, 0.7836, 0.25], ["Ga", "8f", 0, 0.3257, 0.0575]], "relaxed_in": "r²SCAN", "starting_structure": "a calculated one from the Alexandria database"}, "ground_state": {"method": "r²SCAN", "program": "dft", "energy_above_hull_meV_per_atom": 28, "magnetic_order": "none"}, "notes_on_the_results": {"notes": ["The plasma frequency is 5.28 eV along a, 5.04 along c and 2.47 along b, with a root mean square of 4.45. On their own k-mesh, these sums have 0.46 states per eV and atom at the Fermi level.", "The resistivity times λ is 12.1 × 10⁻¹⁶ Ω m² along a, 12.6 along c and 38.1 along b, with a harmonic mean of 15.9."]}, "run_times": {"this_property": ["r²SCAN single point with band energies (8 atoms, 300 k-points, bands at 99 k-points): 18 s on 4 vCPUs (AMD EPYC).", "r²SCAN single point with band energies, 6 runs (8 atoms, 300 k-points): from 12 s (bands at 228 k-points) to 36 s (bands at 1,446 k-points) on 16 vCPUs (AMD EPYC), summing to 1.7 min.", "BoltzTraP2, band interpolation and Boltzmann transport, 4 runs (8 atoms, 5 bands): from 5 s (99 irreducible k-points) to 12 s (1,446 irreducible k-points) on 4 vCPUs (Intel Xeon), summing to 28 s.", "Together these used 30 vCPU-minutes."]}}